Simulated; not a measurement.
{"formula": "AgMg2InSe4", "space_group": "Cm", "property": "effective masses", "method": {"name": "r²SCAN+rVV10 without spin–orbit coupling or phonons, as the bare bands' conductivity masses, averaged over each edge's carriers at 300 K", "program": "The DFT code and BoltzTraP2 26.3.1"}, "notes": ["A carrier's mass is the harmonic mean over directions.", "The distance to the next band is the least at one k-point, among the states within 0.1 eV of the edge.", "Values are capped at 50 mₑ. A heavier mass is only rough, and the interpolation's noise can make it far too light.", "Coordinates of k are in the reciprocal axes of the conventional cell.", "The remaining notes are on the crystal's structure and ground state.", "r²SCAN+rVV10 puts Cu's and Ag's filled d levels too high, so such a compound's gap is typically 0.6 to 1.1 eV too narrow, and can close."], "caution": "Some of these results are doubtful; see the notes after them.", "values": {"electron_mass_mₑ": 0.16, "electron_masses_by_direction_mₑ": {"along b": 0.13, "at 2° from c": 0.16, "at 2° from the normal to the bc plane": 0.21}, "electron_density_of_states_mass_mₑ": 0.15, "effective_density_of_conduction_states_at_300_K_per_cm3": 1.5e+18, "conduction_bottom_at": "Γ", "distance_to_the_next_conduction_band_eV": 1.76, "hole_mass_mₑ": 0.81, "hole_masses_by_direction_mₑ": {"along b": 0.3, "at 2° from c": 2.8, "at 2° from the normal to the bc plane": "over 50"}, "hole_density_of_states_mass_mₑ": 2.4, "effective_density_of_valence_states_at_300_K_per_cm3": 9.5e+19, "valence_top_at": "zone-boundary point k = (1, 0, 0)", "distance_to_the_next_valence_band_eV": 0.31}, "structure": {"cell": {"a": 15.444, "b": 4.238, "c": 7.34, "beta": 117.11}, "sites": [["Ag", "2a", 0, 0, 0], ["Mg", "2a", 0.2277, 0, 0.5757], ["Mg", "2a", 0.7388, 0, 0.0929], ["In", "2a", 0.4761, 0, 0.52], ["Se", "2a", 0.1876, 0, 0.2022], ["Se", "2a", 0.413, 0, 0.7843], ["Se", "2a", 0.6687, 0, 0.6945], ["Se", "2a", 0.9296, 0, 0.2799]], "relaxed_in": "r²SCAN+rVV10", "starting_structure": "a calculated one, made by putting other elements into a structure from the Materials Project or the Crystallography Open Database and relaxing it with the learned potential PET-OMat"}, "ground_state": {"method": "r²SCAN+rVV10", "program": "dft", "energy_above_hull_meV_per_atom": 36, "magnetic_order": "none"}, "notes_on_the_results": {"notes": ["Holes, whose edge lies at the zone-boundary point k = (1, 0, 0): 0.30 mₑ along b, 2.83 at 2° from c and 72 at 2° from the normal to the bc plane, with a harmonic mean of 0.81. Their density-of-states mass, with all bands and valleys, is 2.43 mₑ. At the edge's own wavevector, the next band lies 0.66 eV lower. Among the states within 0.1 eV of the edge, that vertical distance falls to about 0.31 eV.", "The gap of these bands, 0.59 eV, is well under HSE06's with spin–orbit coupling, 1.16, so a light band's mass is probably too light."], "on_the_method": {"known_error": "These bands' gap is far from HSE06's, which our tests don't cover, and a light band's mass can then be off by a factor of two or more."}}, "run_times": {"this_property": ["r²SCAN+rVV10 single point with band energies, 6 runs (8 atoms, 120 k-points): from 7 s (bands at 72 k-points) to 18 s (bands at 320 k-points) on 16 vCPUs (AMD EPYC), summing to 71 s.", "BoltzTraP2, band interpolation and Boltzmann transport (8 atoms, 3 bands, 579 irreducible k-points): 20 s on 4 vCPUs (AMD EPYC).", "Together these used 20 vCPU-minutes."]}}